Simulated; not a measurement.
{"film": "amorphous In–Ga–Zn oxide (In:Ga:Zn = 3:1:1)", "defect": "one added H", "series": "Added H atoms in amorphous In–Ga–Zn oxide (In:Ga:Zn = 3:1:1), from site to site", "method": "Plane-wave PAW DFT in our DFT code, at the one k-point (¼, ¼, ¼) and at the film's own fixed lattice. r²SCAN found the structures, with the middle of a smooth cutoff at 330 eV in the searches and then at 540 eV. HSE06, DD-PBE0 and HISS are single points at those structures, at 510 eV. DD-PBE0 has 1/ε∞ = 0.26 of exact exchange, by the film's calculated ε∞, and HISS is a double range-separated hybrid. An even number of electrons was relaxed without spin, and then tested for a lower magnetic state in r²SCAN, but in the hybrids only at saddles with a narrow gap. \"HSE06, relaxed\" is no single point, but has each structure converged again in HSE06. At each charge DFT relaxed starting structures about the site, and for a full shell that stayed there a learned potential proposed more. The lowest form at the site was taken, which needn't be the lowest in the cell. Where hops were searched, it then settled, step by step, into any lower minimum that it reaches with its electrons kept, either over less than 0.2 eV or, if that minimum is no hop away, by a way no higher than its lowest hop. Values are for the settled form unless they say otherwise. H was searched throughout one sphere, of radius 3.5 Å about an O, so its forms lie at different places. At +1 it's a hydroxyl. At −1 it was searched as H⁻ on metal, and separately as a hydroxyl beside two electrons that metals trap within 4.2 Å of the H, and a level takes the lower of those in each method unless it says otherwise. That second search mostly began by drawing two metals together as the O between them made way. It had no learned potential, hops or settling, so how fast its form arises is unknown, and charge 0 wasn't started from it. A formation energy has the Fermi level at the conduction edge, counts O from ½O₂ and H from ½H₂ at rest, and has Kumagai and Oba's correction for a charge's images. A level (q/q′) is the Fermi level at which those charges tie. Levels are counted from the same method's conduction edge in the perfect cell, with its atoms at rest, so a negative one is in the gap and a positive one in the band. That edge is at Γ, from a 2×2×2 mesh. Electrons that spread over more than a quarter of the atoms are the band's, and give no value. Atoms' shares and charges, lengths and harmonic wavenumbers are r²SCAN's. A free energy adds the ideal gas and three modes for each atom that comes or goes, and no other change in the film's vibrations or edges. To see whether the glass itself had relaxed, each full shell's form was undone, with any missing O put back in the best of up to 25 holes. A form one hop away wasn't, and may include such a gain. It's the end of one of the lowest few hops, and others may end lower. In, Ga and Zn count as bonded to O within 2.65, 2.35 and 2.5 Å, and to H within 2.45, 2.2 and 2.25. A bond to O is broken or made if it passes that by 0.15 Å on both sides. Coordinates are in Å from the O, the vacant site, the H or the middle of two H.", "film's_making": "The film is modelled by 8 cubic, periodic and stoichiometric cells of 168 atoms, with no surface and no hydrogen of their own. A learned potential cooled each from a melt, at 10 K/ps from 1,900 to 700 K, at no pressure. r²SCAN relaxed the cells to zero pressure, though a cube keeps a shear stress of about 1 GPa, and aged them: it put a vacancy (neutral, and +2) or a proton at each O, or a hydride beside each metal atom, relaxed, undid that and relaxed again, and kept any form that was over 0.04 eV lower with no O–O or metal–metal bond. A wider search can still find lower ones. A sputtered or ALD film isn't made so, and its structure may differ.", "known_errors": "At 34 sites r²SCAN's search was repeated with twice the effort and another seed. Of their 60 forms, 49 kept their energy within 0.05 eV. Seven came out lower, by up to 0.4 eV (about 30% of r²SCAN's gap), and four higher, by up to 0.75. Forms in five compositions were relaxed again in cells eight times as large, in r²SCAN at the lower cutoff and with no new search. Some bare vacancies then gave their electrons to the band, and fell by 0.4 to 1.5 eV (30% of r²SCAN's gap or more), so the small cell can hold forms that a film wouldn't. They were all three neutral ones whose filled level lay within 0.3 eV of the conduction edge, three of 13 from there to 0.7, and seven of nine at +1 within 0.6, but none of 13 deeper forms. With electrons kept at the defect, 39 levels moved by 0.05 eV (root mean square; 4% of that gap), and 81 formation energies by 0.06, but 20 others, in which more than five atoms move over 0.5 Å, by 0.18 (15%). At the same structures, 16 r²SCAN levels differed in VASP by 0.04 eV, and 40 formation energies by 0.07 (root mean squares; 3 and 5% of the gap). From each method's conduction edge, 29 levels lay on average 0.57 eV higher in r²SCAN than in the RPA with G₀W₀'s edge, and 0.40 higher in HSE06 (19 and 14% of G₀W₀'s gap). DD-PBE0's and HISS's differed from the RPA's by 2 and 5% of it (root mean squares), though their gaps are 17% wider. Those tests were made before the hydroxyl was searched at −1. With about twice the starts its energy stayed within 0.05 eV at 17 of 24 sites, fell at six, by up to 0.3 eV (about 25% of r²SCAN's gap), and rose at one, by 0.4. A site then also starts from the whole cell's other minima, which lowered about one in eight, by a median of 0.3 eV and up to 1.2. Others may be missed by as much. In cells eight times as large, 20 forms with two electrons trapped beside one H were relaxed again too. Five of the nine whose filled level lay over r²SCAN's conduction edge or within 0.3 eV of it gave them to the band, but none of 11 deeper ones. With their electrons kept, their levels moved by 0.05 eV (root mean square; 3% of r²SCAN's gap). With the hydroxyl, 13 r²SCAN levels differed in VASP by 0.02 eV (2% of the gap), and 11 lay on average 0.57 eV over the RPA's, HSE06's 0.36 over, DD-PBE0's 0.04 under and HISS's 0.06 over (19, 12, 1 and 2% of G₀W₀'s gap). The correction for images puts its whole charge at the H, which by a model of two point charges lowers its level by about 0.02 eV.", "lab_check": "We found no measured thermodynamic level or formation energy of this defect in an amorphous film, so those and their trends with composition are unchecked. r²SCAN and HSE06 make H a shallow donor in crystalline ZnO, In₂O₃ and β-Ga₂O₃, as H or muonium is observed to be, while DD-PBE0 and HISS put its (+1/−1) level 0.3 eV under β-Ga₂O₃'s conduction edge. In dense amorphous InGaZnO₄ each method makes the lowest H⁺ stabler than the lowest H⁻ up to the conduction edge, in all eight cells, and in HSE06 no neutral atom was stable at any of 58 sites, as measured carriers and muons imply. A hydroxyl beside two trapped electrons, which was searched after that check, is stabler than the cell's lowest H⁺ at the edge in one of them in DD-PBE0 and HISS, and in none in r²SCAN or HSE06. With no bar set, H⁻'s filled level there (at the 50 or so sites where it stood out from the valence band) was on average 27% shallower in HSE06 than a measured state that grows with H but may be OH's, and 3 to 6% deeper in HISS and DD-PBE0. Five of hydrogen's harmonic wavenumbers in crystalline ZnO and In₂O₃ were 5.3% from measured ones in r²SCAN (root mean square, with the stretches' anharmonicity taken out), which just misses our bar of 5%. HSE06's gap of amorphous InGaZnO₄ is 21% under measured ones, and DD-PBE0's and HISS's are 8 to 9% over.", "cell": {"atoms": "In42 Ga14 Zn14 O98", "side_Å": 12.91, "film's_density_g/cm³": 6.27}, "site": "cell 2, site 159, an O that was chosen at random, apart from its cell's others", "cell's_gap_eV": {"r²SCAN": 1.07, "HSE06": 2.12, "DD-PBE0": 2.9, "HISS": 3.01, "HSE06, relaxed": 2.19}, "calculated_static_permittivity_in_the_correction": 13.9, "charges": [{"charge": "+1", "starting_structures": "57, of which 15 went to another place or bonding", "hydrogen_is": "a hydroxyl", "hydrogen": [{"nearest_O_Å": 0.975, "next_O_Å": 2.06, "between_those_O_Å": 2.88, "nearest_O's_metals": "Zn at 2.12 Å (4 O), In at 2.22 Å (6 O), In at 2.23 Å (5 O)", "Bader_charge_e": 0.58}], "from_the_chosen_site_Å": 2.63, "film's_change": {"furthest_move": "O by 1.29 Å", "move_over_0.5_Å": "1 O and 2 In", "bonds_broken": "2 In–O", "bonds_made": "3 In–O"}, "atoms_within_3.5_Å_xyz": "H 0.00 0.00 0.00; O 0.72 0.62 -0.19; O -1.09 -0.73 1.59; In 1.31 0.75 1.96; O -1.85 1.65 -0.79; Zn -0.10 2.51 -0.68; In -2.16 1.15 1.27; In 2.64 -0.27 -0.87; Zn -2.18 -0.13 -1.82; O -0.36 2.07 1.92; O 2.75 -0.63 1.20; O -0.12 -2.93 -0.92; In -1.58 -2.62 0.64; O -0.81 -0.47 -3.14; In 0.71 -1.87 -2.62; O -2.75 -1.78 -1.00; O 1.92 0.18 -2.85", "H's_wavenumbers_cm⁻¹": [3563, 919, 779], "formation_energy_eV": {"r²SCAN": -1.04, "HSE06": -0.89, "DD-PBE0": -0.56, "HISS": -0.59, "HSE06, relaxed": -0.84}, "of_which_the_images'_correction_in_r²SCAN_eV": 0.08, "to_add_for_a_free_energy_eV": {"for its H, against 0.05 bar of H₂": {"100 °C": 0.44}}}, {"charge": "0", "searched_without": "any start from the hydroxyl beside trapped electrons, which with one electron may be a form too, and the lowest", "starting_structures": "2, of which 1 gave electrons to the conduction band", "hydrogen_is": "H on metal", "hydrogen": [{"nearest_O_Å": 2.278, "its_metals": "Zn at 1.70 Å (4 O), Zn at 2.04 Å (4 O)", "Bader_charge_e": -0.11}], "from_the_chosen_site_Å": 3.57, "film's_change": {"furthest_move": "O by 0.53 Å", "move_over_0.5_Å": "1 O", "bonds_made": "1 In–O"}, "formation_energy_eV": {"r²SCAN": 2.07, "HSE06": 2.37, "DD-PBE0": 2.37, "HISS": 2.5}}, {"charge": "−1", "searched_as": "H⁻ on metal", "starting_structures": "45, of which 4 went to another place or bonding and 20 gave electrons to the conduction band", "hydrogen_is": "H on metal", "hydrogen": [{"nearest_O_Å": 2.427, "its_metals": "Zn at 1.63 Å (3 O), Zn at 1.75 Å (3 O)", "Bader_charge_e": -0.45}], "from_the_chosen_site_Å": 3.25, "film's_change": {"furthest_move": "O by 1.06 Å", "move_over_0.5_Å": "1 O and 1 Zn", "bonds_broken": "2 Zn–O", "bonds_made": "1 In–O"}, "atoms_within_3.5_Å_xyz": "H 0.00 0.00 0.00; Zn -1.28 0.57 -0.84; Zn 1.28 1.19 0.08; O -1.59 -0.25 1.81; O 2.35 -0.20 -0.84; In 1.37 -1.99 -0.85; O -0.58 -2.52 -0.56; In -0.59 -2.14 1.53; O 0.87 2.05 1.68; O -0.58 0.88 -2.67; O -1.34 2.57 -0.49; O 1.48 2.19 -1.55; O 1.48 -2.37 1.35; O -3.01 -0.33 -0.89; O 0.72 -1.61 -2.93", "H's_wavenumbers_cm⁻¹": [1539, 1115, 730], "highest_filled_Kohn–Sham_level_with_over_8%_on_H,_where_near_or_over_the_valence_edge_eV": {"r²SCAN": -0.67, "HSE06": -1.6, "DD-PBE0": -2.37, "HISS": -2.41, "HSE06, relaxed": -1.73}, "formation_energy_eV": {"r²SCAN": 1.62, "HSE06": 1.46, "DD-PBE0": 1.1, "HISS": 0.98, "HSE06, relaxed": 1.41}, "of_which_the_images'_correction_in_r²SCAN_eV": 0.09, "a_lower_form_one_hop_away": {"hop": "H moves among the metals", "barrier_in_r²SCAN_eV": 0.58, "formation_energy_eV": {"r²SCAN": 1.2, "HSE06": 1.16, "DD-PBE0": 0.81, "HISS": 0.73, "HSE06, relaxed": 1.1}}, "to_add_for_a_free_energy_eV": {"for its H, against 0.05 bar of H₂": {"100 °C": 0.33}}}, {"charge": "−1", "searched_as": "a hydroxyl beside two trapped electrons", "starting_structures": "97, of which 73 gave electrons to the conduction band, 11 went to another place or bonding and 1 trapped their charge elsewhere in the film", "hydrogen_is": "a hydroxyl", "hydrogen": [{"nearest_O_Å": 0.985, "next_O_Å": 1.91, "between_those_O_Å": 2.85, "nearest_O's_metals": "Zn at 2.12 Å (4 O), In at 2.20 Å (5 O), In at 2.27 Å (4 O)", "Bader_charge_e": 0.6}], "trapped_electrons": {"of_the_highest_filled_level": "In with 4 O has 22% (and gains 0.70 e), Zn with 4 O has 9% (and gains 0.19 e)", "closest_of_those_metals": "In–Zn at 2.63 Å, against 3.28 in the perfect film"}, "from_the_chosen_site_Å": 2.79, "film's_change": {"furthest_move": "In by 1.41 Å", "move_over_0.5_Å": "1 In and 1 O", "bonds_broken": "2 In–O and 1 Zn–O", "bonds_made": "1 In–O"}, "atoms_within_3.5_Å_xyz": "H 0.00 0.00 0.00; O 0.67 0.61 -0.38; O -1.25 -0.70 1.26; In 1.51 1.23 1.63; Zn -0.17 2.47 -0.97; In -2.28 1.17 0.98; O -0.48 2.18 1.60; O -1.93 1.65 -1.08; In 2.54 -0.18 -1.22; Zn -2.26 -0.12 -2.11; In -1.71 -2.57 0.35; O -0.25 -2.87 -1.20; O 3.01 -0.95 0.59", "H's_wavenumbers_cm⁻¹": [3338, 996, 888], "trapped_electrons'_Kohn–Sham_level_eV": {"r²SCAN": 0.22, "HSE06": -0.16, "DD-PBE0": -0.83, "HISS": -0.47, "HSE06, relaxed": -0.51}, "formation_energy_eV": {"r²SCAN": 0.76, "HSE06": 0.74, "DD-PBE0": 0.44, "HISS": 0.64, "HSE06, relaxed": 0.66}, "of_which_the_images'_correction_in_r²SCAN_eV": 0.08, "to_add_for_a_free_energy_eV": {"for its H, against 0.05 bar of H₂": {"100 °C": 0.44}}, "relaxed_at_+1,_in_r²SCAN_at_the_lower_cutoff": {"over_the_form_given_at_+1_eV": 0.52, "film's_furthest_atom_from_its_first_place_Å": 1.25}}], "level_(+1/−1)_from_the_conduction_edge_eV": {"r²SCAN": 0.9, "HSE06": 0.81, "DD-PBE0": 0.5, "HISS": 0.61, "HSE06, relaxed": 0.75}, "that_level_with_each_form_at_−1_eV": {"searched as H⁻ on metal": {"r²SCAN": 1.33, "HSE06": 1.17, "DD-PBE0": 0.83, "HISS": 0.78, "HSE06, relaxed": 1.13}, "searched as a hydroxyl beside two trapped electrons": {"r²SCAN": 0.9, "HSE06": 0.81, "DD-PBE0": 0.5, "HISS": 0.61, "HSE06, relaxed": 0.75}}, "that_level_with_the_lower_forms_one_hop_away_eV": {"r²SCAN": 0.9, "HSE06": 0.81, "DD-PBE0": 0.5, "HISS": 0.61, "HSE06, relaxed": 0.75}, "stable_charge_at_the_conduction_edge,_before_any_hop": {"r²SCAN": "+1", "HSE06": "+1", "DD-PBE0": "+1", "HISS": "+1", "HSE06, relaxed": "+1"}, "those_methods_agree_on_it": true, "notes": ["At charge +1, the film doesn't go back once the defect is undone, but in r²SCAN stays 0.16 eV over where it began.", "At charge 0, in relaxed HSE06, the electrons lie in the conduction band, so there is no value.", "At charge 0, the program warns of gap_may_close in relaxed HSE06.", "At charge 0, relaxing in HSE06 led to another structure, with a move of 1.5 Å, so that has no value.", "In the first form at −1, the film doesn't go back once the defect is undone, but in r²SCAN stays 0.17 eV over where it began.", "In the second form at −1, in r²SCAN and HSE06, the highest filled level lies over the conduction edge or within 0.3 eV of it, so in a larger cell the band may take its electrons."], "note_on_the_runs": "A run of rough relaxations has up to four, with the time of all and the steps of the longest.", "run_times": ["rough r²SCAN relaxations of a search, in our DFT code, 32 runs (168 to 169 atoms): 56 to 525 s each on 8 vCPUs (AMD EPYC, Intel Xeon).", "relaxations with a learned potential, and not DFT, 2 runs (169 atoms): 6 to 11 s each on one shared H100.", "r²SCAN relaxation and single point, in our DFT code, 6 runs (168 to 169 atoms): 163 to 334 s each on 8 vCPUs (AMD EPYC).", "single points in HSE06, DD-PBE0, HISS, with the search for lower states, in our DFT code, 4 runs (168 to 169 atoms): 52 to 106 s each on one H200.", "HSE06 relaxation and single point, in our DFT code, 4 runs (168 to 169 atoms): 26 to 58 s each on one H200.", "r²SCAN force constants by finite differences, in our DFT code, 3 runs (169 atoms): 290 to 714 s each on 8 vCPUs (AMD EPYC, Intel Xeon).", "the molecule H₂ in each method, in our DFT code (2 atoms): 46 s on one H200.", "rough r²SCAN relaxations of a search, in our DFT code, 28 runs (168 to 169 atoms): 108 to 1,593 s each on 4 vCPUs (AMD EPYC, Intel Xeon).", "single points in HSE06, DD-PBE0, HISS, with the search for lower states, in our DFT code (169 atoms): 56 s on one H100.", "HSE06 relaxation and single point, in our DFT code (169 atoms): 27 s on one H100.", "r²SCAN relaxation and single point, in our DFT code (168 atoms): 20 s on one H200.", "single points in r²SCAN, HSE06, DD-PBE0, HISS, with the search for lower states, in our DFT code (168 atoms): 138 s on one H200.", "single points in HSE06, with the search for lower states, in our DFT code (168 atoms): 41 s on one H200."]}